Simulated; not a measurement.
{"formula": "CrCl3·6H2O", "space_group": "R-3c", "property": "magnetic ground state among collinear orders", "method": {"name": "r²SCAN+U+rVV10 (U = 1 eV on Cr)", "program": "dft", "known_error": "On oxides and halides with a U in our tests, it told rightly whether a magnet has a net moment or is an antiferromagnet in 158 of 184, missed measured ordered moments by 0.3 μB on average, and gave an order to 10 of 11 that really have none. Its competing phases and elements may have used any of our builds. Put on one zero, their energies agreed within 0.13 meV per atom in nine of ten, but about one magnetic run in fifty ended in another state."}, "notes": ["The moments are spins alone, and a site's is that within a sphere whose radius is about 0.4 of its atom's shortest bond.", "In our tests on oxides, the gap in r²SCAN with a U missed measured ones by 0.5 eV on average, and was about as often too wide as too narrow."], "caution": "Some of these results are doubtful; see the notes after them.", "values": {"magnetic_order": "ferromagnetic", "kind_of_order_is_decided_in_this_method": false, "net_moment_μB_per_formula_unit": 3.0, "magnetisation_T": 0.15, "site_moments_μB": {"Cr": 2.43}, "list_of_orders": [{"order": "spins opposed in all of the Cr–Cr pairs at 5.54 Å and 1/3 at 7.23 Å", "energy_meV_per_magnetic_atom": -0.1}, {"order": "spins opposed in all of the Cr–Cr pairs at 5.54 Å and all at 7.23 Å", "energy_meV_per_magnetic_atom": 0.0}, {"order": "spins opposed in half of the Cr–Cr pairs at 5.54 Å and half at 7.23 Å", "energy_meV_per_magnetic_atom": 0.0}, {"order": "spins opposed in none of the Cr–Cr pairs at 5.54 Å and 2/3 at 7.23 Å", "energy_meV_per_magnetic_atom": 0.0}, {"order": "parallel spins", "energy_meV_per_magnetic_atom": 0}]}, "structure": {"cell": {"a": 12.11, "c": 11.076}, "sites": [["Cr", "6b", 0, 0, 0], ["O", "36f", 0.0311, 0.1438, 0.1049], ["H", "36f", -0.0049, 0.2008, 0.0942], ["H", "36f", 0.0775, 0.1887, 0.652], ["Cl", "18e", 0.7263, 0, 0.25]], "relaxed_in": "r²SCAN+U+rVV10 (U = 1 eV on Cr)", "starting_structure": "a measured one from the Crystallography Open Database"}, "ground_state": {"method": "r²SCAN+U+rVV10", "program": "dft", "energy_above_hull_meV_per_atom": 0}, "notes_on_the_results": {"notes": ["By their coarse meshes of k-points, the list's energies can be several meV off.", "The lowest orders that were compared lie within 1 meV per magnetic atom of each other, so in this method the crystal would order only below about 10 K, if at all, unless other pairs of spins couple more strongly.", "The magnetic order is undecided, since the lowest states are too close to rank with confidence. One of them has opposed spins and no net moment, and the values are for another.", "No state is clearly lower than this one, of those found from six collinear starts. The list's distances and energies, per Cr, are from rougher runs with fewer k-points, on the structure relaxed from parallel spins. With the two compared states relaxed and with the full k-points, the lowest of them lies 0.1 meV per Cr below this state, which is too little to count. In the rougher runs, an opposed order at 0.0 meV per Cr has a gap in r²SCAN+U+rVV10 that is 0.06 eV wider than parallel spins'. The list leaves out the state without moments, which lies at +3356."]}}